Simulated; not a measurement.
{"formula": "AgGaSeS", "space_group": "I2_12_12_1", "property": "Seebeck coefficient against doping and temperature", "of": {"carriers": "electrons"}, "method": {"name": "Boltzmann equation at a constant relaxation time, on r²SCAN's bands with spin–orbit coupling", "program": "The DFT code and BoltzTraP2 26.3.1"}, "notes": ["BoltzTraP2 interpolated the bands from 225 k-points that symmetry leaves distinct, and misses further points near the edges by about 1 meV.", "Each mass is that of one parabolic band with as many electrons and the same conductivity or Seebeck coefficient.", "The values without an axis are for grains of all orientations side by side.", "While one sign of carrier conducts, the coefficient depends on how the relaxation time changes with energy, and not on its length. The second set of values has scattering in proportion to the density of states, which in doped crystals missed measurements by more, nearly always falling short, and sometimes had the wrong sign.", "The highest power factor is sought among the dopings of 10¹⁷ to 10²¹ per cm³ that give the coefficient the carriers' own sign, and leave the Fermi level within 0.5 eV of the gap.", "Doping only moves the Fermi level in the static crystal's bands, which is crude at 10²¹ per cm³. Phonon drag and polarons are left out, and whether the crystal can be so doped or so heated isn't calculated.", "The remaining notes are on the crystal's structure and ground state.", "r²SCAN puts Cu's and Ag's filled d levels too high, so such a compound's gap is typically 0.6 to 1.1 eV too narrow, and can close."], "caution": "Some of these results are doubtful; see the notes after them.", "values": {"net_doping_per_cm3": [1e+18, 1e+19, 1e+20, 1e+21], "seebeck_coefficient_microvolt_per_K": {"300 K": [-249, -92, -25, null], "600 K": [-340, -160, -51, null], "900 K": [-397, -210, -75, null]}, "seebeck_coefficient_with_scattering_by_density_of_states_microvolt_per_K": {"300 K": [-198, -55, -6, null], "600 K": [-283, -108, -13, null], "900 K": [-335, -149, -24, null]}, "seebeck_coefficient_by_axis_microvolt_per_K": {"a": {"300 K": [-249, -92, -25, null], "600 K": [-340, -160, -50, null], "900 K": [-397, -209, -75, null]}, "b": {"300 K": [-250, -92, -26, null], "600 K": [-341, -161, -51, null], "900 K": [-398, -211, -76, null]}, "c": {"300 K": [-249, -91, -25, null], "600 K": [-340, -159, -50, null], "900 K": [-396, -209, -75, null]}}, "conductivity_over_relaxation_time_1e18_per_ohm_m_s": {"300 K": [0.18, 1.7, 12, null], "600 K": [0.17, 1.6, 11, null], "900 K": [0.15, 1.5, 11, null]}, "conductivity_over_relaxation_time_by_axis_1e18_per_ohm_m_s": {"a": {"300 K": [0.18, 1.7, 12, null], "600 K": [0.17, 1.6, 11, null], "900 K": [0.15, 1.5, 11, null]}, "b": {"300 K": [0.17, 1.6, 11, null], "600 K": [0.16, 1.5, 11, null], "900 K": [0.15, 1.4, 11, null]}, "c": {"300 K": [0.19, 1.7, 12, null], "600 K": [0.17, 1.6, 12, null], "900 K": [0.16, 1.5, 11, null]}}, "undoped_seebeck_coefficient_microvolt_per_K": {"900 K": -561}, "undoped_seebeck_coefficient_with_scattering_by_density_of_states_microvolt_per_K": {"900 K": -652}, "undoped_seebeck_coefficient_by_axis_microvolt_per_K": {"a": {"900 K": -552}, "b": {"900 K": -548}, "c": {"900 K": -582}}, "undoped_conductivity_over_relaxation_time_1e18_per_ohm_m_s": {"900 K": 0.004}, "undoped_conductivity_over_relaxation_time_by_axis_1e18_per_ohm_m_s": {"a": {"900 K": 0.0041}, "b": {"900 K": 0.0039}, "c": {"900 K": 0.0041}}, "undoped_carriers_of_each_sign_per_cm3": {"900 K": 2.4e+16}, "fermi_level_above_the_conduction_band_bottom_eV": {"300 K": [0.0, 0.1, 0.41, null], "600 K": [-0.07, 0.08, 0.4, null], "900 K": [-0.16, 0.04, 0.39, null]}, "conductivity_mass_in_electron_masses": {"300 K": [0.15, 0.17, 0.24, null], "600 K": [0.17, 0.18, 0.25, null], "900 K": [0.18, 0.19, 0.26, null]}, "seebeck_mass_in_electron_masses": {"300 K": [0.15, 0.15, 0.18, null], "600 K": [0.15, 0.16, 0.18, null], "900 K": [0.16, 0.16, 0.19, null]}, "highest_power_factor_over_relaxation_time_1e10_W_per_m_K2_s": {"300 K": 1.5, "600 K": 4.1, "900 K": 7.3}, "doping_at_that_power_factor_per_cm3": {"300 K": 5e+18, "600 K": 1e+19, "900 K": 3e+19}, "seebeck_coefficient_at_that_power_factor_microvolt_per_K": {"300 K": -136, "600 K": -135, "900 K": -138}, "gap_of_these_bands_eV": 1.23}, "structure": {"cell": {"a": 5.767, "b": 5.989, "c": 10.694}, "sites": [["Ag", "4c", 0, 0.25, 0.1056], ["Ga", "4c", 0, 0.25, 0.6229], ["Se", "4a", 0.2736, 0, 0.25], ["S", "4b", 0.25, 0.5467, 0]], "relaxed_in": "r²SCAN", "starting_structure": "a calculated one from the Open Quantum Materials Database"}, "ground_state": {"method": "r²SCAN", "program": "dft", "energy_above_hull_meV_per_atom": 4, "magnetic_order": "none"}, "notes_on_the_results": {"notes": ["The bands have a gap of 1.23 eV, against a gap of 1.25 eV without spin–orbit coupling.", "Within 0.3 eV of their bottom, the conduction bands have minima at Γ (one valley).", "The undoped values hang on the gap, and the coefficient above all on the assumption that electrons and holes have the same relaxation time. At 900 K they hold only for a perfect crystal, since a real one's defects can outnumber so few carriers. At 300 and 600 K the gap is too wide for the sums to give them.", "A null Seebeck coefficient at one doping is where the Fermi level would lie over 0.5 eV beyond the gap, which wasn't calculated."], "on_the_method": {"known_error": "In our only tests with gaps over 1 eV in r²SCAN, on three oxides and TiCoSb, whose gaps reach 2.2 eV, it fell short of all 14 measured coefficients, typically by a third."}}, "run_times": {"this_property": ["r²SCAN+SOC single point with band energies, 3 runs (8 atoms, 72 k-points): from 19 s (bands at 48 k-points) to 49 s (bands at 134 k-points) on 16 vCPUs (AMD EPYC), summing to 90 s.", "r²SCAN+SOC single point with band energies (8 atoms, 72 k-points, bands at 4 k-points): 29 s on 4 vCPUs (AMD EPYC).", "BoltzTraP2, band interpolation and Boltzmann transport (8 atoms, 10 bands, 225 irreducible k-points): 21 s on 4 vCPUs (Intel Xeon).", "BoltzTraP2, band interpolation and search for valleys (8 atoms, 10 bands, 225 irreducible k-points): 21 s on 4 vCPUs (Intel Xeon).", "Together these used 29 vCPU-minutes."]}}